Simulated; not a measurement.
{"formula": "LaMnPdSi2", "space_group": "I-4m2", "property": "relaxed structure and formation energy", "method": {"name": "r²SCAN", "program": "dft", "known_error": "On magnetic metals in our tests, it missed measured formation enthalpies by 0.08 eV per atom and volumes by 2% on average. Its competing phases and elements may have used any of our builds. Put on one zero, their energies agreed within 0.13 meV per atom in nine of ten, but about one magnetic run in fifty ended in another state."}, "notes": ["A learned potential took the relaxation's first steps, and DFT finished it. No distortion of lower symmetry was looked for, except any that an order of spins or orbitals brings, so the crystal may be unstable against one.", "The hull is built from a list of measured and predicted phases of these elements, in the same method. Most of those were relaxed by a learned potential and then loosely by DFT, which in a few left the potential's cell as it was.", "In our tests the cohesive energies of 22 transition metals missed by 0.4 eV per atom on average, and a compound carries its elements' errors in proportion.", "The states at the Fermi level are averaged over about 0.1 eV.", "Our list of phases has no other structure of this formula, so none was compared.", "r²SCAN can give a metal moments that are too large, or that the real one lacks, and can choose the wrong order."], "values": {"formation_energy_eV_per_atom": -0.823, "energy_above_hull_meV_per_atom": 0, "cohesive_energy_eV_per_atom": 4.94, "band_gap_eV": 0.0, "states_at_fermi_level_per_eV_per_atom": 0.3, "unenhanced_sommerfeld_coefficient_mJ_per_K2_per_mol_of_atoms": 0.71, "density_g_per_cm3": 6.41, "volume_Å3_per_atom": 18.45, "magnetic_order": "ferromagnetic", "kind_of_order_is_decided_in_this_method": true, "net_moment_μB_per_formula_unit": 4.05, "dimensions_of_bonding": 3, "is_polar": false, "nearest_neighbours_Å": {"Si–Si": 2.44, "Mn–Si": 2.52, "Pd–Si": 2.52, "La–Si": 3.23}, "neighbours": {"La": "8 Si at 3.23 Å, 4 Mn at 3.34 Å and 4 Pd at 3.34 Å", "Mn": "4 Si at 2.52 Å, 4 Pd at 2.99 Å and 4 La at 3.34 Å", "Pd": "4 Si at 2.52 Å, 4 Mn at 2.99 Å and 4 La at 3.34 Å", "Si": "1 Si at 2.44 Å, 2 Mn at 2.52 Å, 2 Pd at 2.52 Å and 4 La at 3.23 Å"}, "lowest_mixture_of_other_formulas": [{"formula": "LaMn2Si2", "space_group": "I4/mmm", "share_of_atoms": 0.5, "formation_energy_eV_per_atom": -0.631, "structure_is_from": "the Materials Project"}, {"formula": "LaPd2Si2", "space_group": "I4/mmm", "share_of_atoms": 0.5, "formation_energy_eV_per_atom": -0.958, "structure_is_from": "the Materials Project"}], "energy_above_that_mixture_meV_per_atom": -28}, "structure": {"cell": {"a": 4.226, "c": 10.333}, "sites": [["La", "2a", 0, 0, 0], ["Mn", "2c", 0, 0.5, 0.25], ["Pd", "2d", 0, 0.5, 0.75], ["Si", "4e", 0, 0, 0.382]], "relaxed_in": "r²SCAN", "before_relaxation": {"source": "a calculated one from the Open Quantum Materials Database", "space_group": "I-4m2", "cell": {"a": 4.152, "c": 10.111}, "sites": [["La", "2a", 0, 0, 0], ["Mn", "2c", 0, 0.5, 0.25], ["Pd", "2d", 0, 0.5, 0.75], ["Si", "4e", 0, 0, 0.3715]]}}, "notes_on_the_results": {"notes": ["The formation energy is relative to double hcp La, antiferromagnetic δ-Mn (lower in r²SCAN than its usual form), fcc Pd (ferromagnetic in r²SCAN, unlike the real metal; the moments lower that metal by about 10 meV per Pd atom) and diamond Si.", "The relaxed crystal is itself among the listed phases, one from our own calculations."]}, "run_times": {"relaxation_and_ground_state": ["The learned potential PET-OMat, first guess at the structure, which DFT may not use (5 atoms): 10 s on 4 vCPUs (AMD EPYC).", "r²SCAN single point, 10 runs (spin-polarised): from 8 s (5 atoms, 128 k-points) to 33 s (5 atoms, 12×12×12 k-mesh) on 4 vCPUs (AMD EPYC), summing to 2.7 min.", "r²SCAN single point, 4 runs (spin-polarised): from 13 s (10 atoms, 256 k-points, light settings) to 78 s (20 atoms, 432 k-points) on 16 vCPUs (AMD EPYC), summing to 2.4 min.", "r²SCAN relaxation (5 atoms, 400 k-points, spin-polarised, 6 steps): 27 s on 4 vCPUs (AMD EPYC).", "r²SCAN relaxation, 2 runs (spin-polarised, 5 steps): 27 s (10 atoms, 240 k-points) and 47 s (20 atoms, 120 k-points) on 16 vCPUs (AMD EPYC).", "r²SCAN single point with band energies (5 atoms, 12×12×12 k-mesh, bands at 210 k-points, spin-polarised): 16 s on 16 vCPUs (AMD EPYC).", "Together these used 76 vCPU-minutes."]}}